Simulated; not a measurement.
{"formula": "MnPt5Ge", "space_group": "P4/mmm", "property": "magnetic moments under pressure", "method": {"name": "r²SCAN, from cells of slightly less and more volume with the shape and atoms relaxed, at 0 K", "program": "dft", "known_error": "In our tests of r²SCAN on three strongly magnetic metals, the net moment's fall with pressure was within 12% of the measured one in two of them, but three times too small in YFe₂, and in 29 crystals whose d ln m/d ln V was 1 or more, another meta-GGA found no magnetic order in half, and typically differed by a factor of two in the rest."}, "notes": ["The values leave out spin–orbit coupling.", "The remaining notes are on the crystal's structure and ground state.", "r²SCAN can give a metal moments that are too large, or that the real one lacks, and can choose the wrong order."], "structure": {"cell": {"a": 3.921, "c": 7.151}, "sites": [["Mn", "1a", 0, 0, 0], ["Pt", "1c", 0.5, 0.5, 0], ["Pt", "4i", 0, 0.5, 0.2776], ["Ge", "1d", 0.5, 0.5, 0.5]], "relaxed_in": "r²SCAN", "starting_structure": "a calculated one, made by putting other elements into a structure from the Materials Project or the Crystallography Open Database and relaxing it with the learned potential PET-OMat"}, "values": {"log_moment_slope_with_log_volume": 0.3, "hydrostatic_bulk_modulus_GPa": 210}, "ground_state": {"method": "r²SCAN", "program": "dft", "energy_above_hull_meV_per_atom": 0, "magnetic_order": "ferromagnetic"}, "notes_on_the_results": {"notes": ["With 2% less and more volume (steps of 0.02 in ln V), and the shape and atoms relaxed, in the same magnetic order, the pressure changes by +4.41 and −3.98 GPa, which is a bulk modulus of 210 GPa. Each 1% of volume changes a by 0.29% and c by 0.42%.", "The integral of the spin density's size, which is 0.71 μB per atom, changes by −0.62% when squeezed and by +0.58% when stretched, so d ln m/d ln V is 0.30. The net moment changes by −0.028 and +0.026 μB per formula unit."]}, "run_times": {"this_property": ["r²SCAN relaxation in a fixed cell, 7 runs (7 atoms, 810 k-points, spin-polarised): from 8 s (2 steps) to 21 s (3 steps) on 16 vCPUs, summing to 90 s."]}}